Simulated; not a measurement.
{"formula": "CsMoP2O7", "space_group": "P2_1/c", "property": "dielectric response", "method": {"name": "r²SCAN+U (U = 2.7 eV on Mo) finite displacements for the vibrations and the Born charges, by forces and Berry phases, and HSE06 perturbation theory for the electronic permittivity, at 0 K, in its magnetic order", "program": "dft", "known_error": "In our tests of this method on magnetic insulators in which HSE06 gave a value, most of them with a U, the electronic permittivity was typically 5% from the measured one (12 crystals, whose mean errors reached 10%), and the static one typically 7% (15, many measured at room temperature, whose mean errors reached 21%), but no tested crystal had a moment on a 4d or 5d metal."}, "notes": ["Perturbation theory here doesn't take r²SCAN with spin, so the electronic permittivity is HSE06's, on the same structure.", "The indices and the reflectance, at normal incidence, hold well below the gap and above the vibrations, and the polarisability is by Clausius and Mossotti's relation. A single permittivity is a mean over directions, and the single index and the reflectance follow from the mean electronic permittivity. The principal indices are listed lowest first, and the birefringence is their spread.", "Tensors have x along a and y in the plane of a and b, and a Born tensor is that of the atom at its site's listed position, with a row for each direction of the field. An element's sites are numbered in the structure's order.", "The listed frequencies are harmonic, at Γ and transverse, with each degenerate set given once. Stability away from Γ wasn't calculated.", "The remaining notes are on the crystal's structure and ground state.", "The gap in r²SCAN+U may be too narrow, but a U on Mo or W can also open a gap in a crystal that is really a metal.", "r²SCAN+U can choose the wrong magnetic order, or give one to a crystal that really has none."], "structure": {"cell": {"a": 7.749, "b": 10.435, "c": 8.549, "beta": 104.76}, "sites": [["Cs", "4e", 0.1955, 0.1923, 0.0483], ["Mo", "4e", 0.2378, 0.6008, 0.2581], ["P", "4e", 0.1293, 0.5977, 0.8284], ["P", "4e", 0.4284, 0.6306, 0.6864], ["O", "4e", 0.0035, 0.0036, 0.7723], ["O", "4e", 0.0853, 0.7324, 0.7598], ["O", "4e", 0.144, 0.5895, 0.0062], ["O", "4e", 0.3217, 0.5594, 0.8022], ["O", "4e", 0.3229, 0.6028, 0.5155], ["O", "4e", 0.3858, 0.0734, 0.767], ["O", "4e", 0.4414, 0.7276, 0.2311]], "relaxed_in": "r²SCAN+U (U = 2.7 eV on Mo)", "starting_structure": "a calculated one from the Materials Project"}, "values": {"static_permittivity": 5.96, "electronic_permittivity": 2.81, "ionic_permittivity": 3.16, "refractive_index": 1.68, "principal_refractive_indices": [1.662, 1.681, 1.682], "birefringence": 0.02, "reflectance_below_the_gap": 0.064, "electronic_polarisability_Å3_per_formula_unit": 15.0, "static_permittivity_tensor": [[5.93, 0, -0.46], [0, 6.33, 0], [-0.46, 0, 5.63]], "electronic_permittivity_tensor": [[2.77, 0, 0.02], [0, 2.83, 0], [0.02, 0, 2.82]], "born_charges_e": [{"site": "Cs", "mean": 1.38, "tensor": [[1.45, -0.01, 0.14], [-0.01, 1.32, 0.1], [0.14, 0.11, 1.37]]}, {"site": "Mo", "mean": 3.6, "tensor": [[3.23, -0.12, 0.04], [0.22, 3.87, -0.11], [0.13, -0.05, 3.69]]}, {"site": "P1", "mean": 3.84, "tensor": [[3.57, 0.63, 0.12], [0.34, 3.85, 0.14], [-0.71, 0.02, 4.08]]}, {"site": "P2", "mean": 3.83, "tensor": [[4.05, -0.33, -0.25], [-0.6, 3.63, 0.21], [0.25, 0.35, 3.81]]}, {"site": "O1", "mean": -1.86, "tensor": [[-2.14, 1.02, -0.45], [1.03, -2.03, 0.47], [-0.21, 0.33, -1.41]]}, {"site": "O2", "mean": -1.8, "tensor": [[-1.39, -0.55, 0.01], [-0.37, -2.73, 0.36], [0.06, 0.36, -1.29]]}, {"site": "O3", "mean": -1.79, "tensor": [[-0.95, -0.09, 0.08], [-0.07, -1.02, -0.03], [0.25, 0.06, -3.4]]}, {"site": "O4", "mean": -1.79, "tensor": [[-2.7, -0.18, 0.74], [-0.08, -1.22, 0.11], [0.94, 0.12, -1.45]]}, {"site": "O5", "mean": -1.78, "tensor": [[-1.07, -0.01, -0.17], [0, -1.09, -0.19], [-0.46, -0.31, -3.19]]}, {"site": "O6", "mean": -1.85, "tensor": [[-2.42, -1.04, -0.32], [-1.13, -2.03, -0.16], [-0.35, -0.1, -1.11]]}, {"site": "O7", "mean": -1.76, "tensor": [[-1.63, -0.66, 0.05], [-0.66, -2.54, 0.48], [-0.05, 0.48, -1.12]]}], "infrared_active_frequencies_cm-1": [51, 57, 67, 72, 79, 93, 96, 101, 120, 146, 155, 157, 161, 169, 171, 189, 194, 203, 206, 217, 246, 274, 282, 289, 295, 305, 310, 321, 344, 351, 355, 387, 398, 420, 422, 462, 465, 476, 478, 536, 540, 568, 573, 579, 580, 625, 629, 742, 753, 902, 905, 1021, 1025, 1056, 1056, 1071, 1078, 1092, 1123, 1146, 1155, 1227, 1248], "permittivity_that_each_adds": [0.13, 0.13, 0.27, 0.28, 0.0, 0.0, 0.03, 0.2, 0.0, 0.02, 0.0, 0.01, 0.01, 0.01, 0.02, 0.05, 0.0, 0.0, 0.04, 0.09, 0.01, 0.01, 0.07, 0.12, 0.3, 0.05, 0.0, 0.0, 0.05, 0.12, 0.09, 0.1, 0.0, 0.02, 0.02, 0.01, 0.0, 0.04, 0.0, 0.15, 0.0, 0.01, 0.05, 0.0, 0.01, 0.02, 0.0, 0.02, 0.0, 0.0, 0.14, 0.0, 0.0, 0.01, 0.15, 0.06, 0.01, 0.04, 0.05, 0.0, 0.12, 0.01, 0.0], "other_optical_frequencies_cm-1": [48, 53, 58, 59, 68, 68, 70, 93, 95, 98, 107, 125, 131, 137, 151, 156, 166, 176, 186, 186, 205, 212, 239, 249, 266, 269, 292, 292, 316, 328, 342, 345, 349, 353, 391, 399, 419, 422, 463, 463, 495, 496, 536, 542, 574, 576, 582, 586, 631, 633, 747, 754, 904, 906, 1021, 1028, 1058, 1068, 1071, 1078, 1098, 1132, 1136, 1161, 1180, 1225], "highest_polar_longitudinal_frequency_cm-1": 1265}, "ground_state": {"method": "r²SCAN+U", "program": "dft", "energy_above_hull_meV_per_atom": 0, "magnetic_order": "antiferromagnetic"}, "notes_on_the_results": {"notes": ["Of the 3.16 that the ions add to the mean permittivity, 0.30 comes from the vibration at 295 cm⁻¹ (kinetic energy 46% O, 44% Mo and 10% P), 0.28 from that at 72 cm⁻¹ (74% Cs and 12% O) and 0.27 from that at 67 cm⁻¹ (67% Cs and 21% O). The lowest vibration that adds 0.1 or more is at 51 cm⁻¹ (90% Cs), and adds 0.13. The polar vibrations' mean frequency, weighted by what each adds and taken over inverse squares, is 113 cm⁻¹.", "The lowest optical vibration's kinetic energy is 98% Cs, and the highest one's 64% O and 36% P.", "The structure's symmetry forbids piezoelectricity.", "For comparison, the crystal was relaxed again and calculated wholly in PBEsol, with a U of 4.38 eV on Mo. Its volume there is 0.7% smaller. Its gap on the k-mesh is then 4.15 eV. That gives a mean electronic permittivity of 2.99 and a static one of 6.30, with the lowest vibration at 48 cm⁻¹. That relaxation, and any run in PBEsol with phonons or Berry phases, count in this record's times, but not in its values."]}, "run_times": {"this_property": ["r²SCAN+U finite-difference Γ-point phonons with their ground state (44 atoms, 16 k-points, spin-polarised): 54 min on 16 vCPUs (Intel Xeon).", "r²SCAN+U single point with Berry-phase polarisation, 67 runs (44 atoms, 3×3×3 k-mesh, spin-polarised): 32 s to 1.8 min each on 16 vCPUs, summing to 77 min.", "HSE06 single point (44 atoms, 4 k-points, spin-polarised): 93 s on 16 vCPUs (Intel Xeon).", "HSE06 DFPT permittivity and Born charges with their ground state (44 atoms, 4 k-points, further k-points of its own for the field's response, spin-polarised): 9.4 min on 32 vCPUs (Intel Xeon).", "PBEsol+U single point, 2 runs (44 atoms, spin-polarised): 39 s (16 k-points) and 64 s (60 k-points) on 16 vCPUs (Intel Xeon).", "PBEsol+U relaxation (44 atoms, 16 k-points, spin-polarised, 6 steps): 71 s on 16 vCPUs (Intel Xeon).", "PBEsol+U single point with band energies, 2 runs (44 atoms, 60 k-points, spin-polarised): 2.3 min (bands at 68 k-points) and 3.2 min (bands at 39 k-points) on 16 vCPUs (Intel Xeon).", "PBEsol+U DFPT Γ-point phonons, permittivity and Born charges with their ground state (44 atoms, 16 k-points, further k-points of its own for the field's response, spin-polarised): 14 min on 16 vCPUs (Intel Xeon).", "Together these used 46 vCPU-hours."]}}